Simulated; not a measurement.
{"formula": "Fe2B", "space_group": "I4/mcm", "property": "relaxed structure and ground state", "method": {"name": "MS2", "program": "VASP 6.6.1", "in_general": "The crystal is relaxed with density functional theory in VASP, a plane-wave PAW code, using MS2, a meta-GGA functional, with spin. DFT starts from a learned potential's guess (PET-MAD or PET-OMat) where that lies near the starting structure, and from the starting structure too where the guess goes far. A few collinear magnetic orders are tried wherever a moment survives, and the relaxation keeps the starting symmetry unless such an order lowers it. All this is at 0 K, for perfectly ordered crystals, without zero-point energy, spin–orbit coupling, a Hubbard U or long-range dispersion forces. VASP gives the energies, forces and stresses, and our own optimiser moves the atoms and the cell, with the stress corrected for the finite cutoff. In our tests, runs on one structure settled in states up to 0.17 eV per atom apart, and volumes were up to 8% too small.", "caveats": ["In our tests on magnetic metals, MS2's runs in VASP on one structure settled in states up to 0.17 eV per atom apart."]}, "structure": {"cell": {"a": 5.026, "c": 4.256}, "sites": [["Fe", "8h", 0.1677, 0.6677, 0], ["B", "4a", 0, 0, 0.25]], "relaxed_in": "MS2", "starting_structure": "a measured one from the Crystallography Open Database", "before_relaxation": {"space_group": "I4/mcm", "cell": {"a": 5.109, "c": 4.249}, "sites": [["Fe", "8h", 0.1661, 0.6661, 0], ["B", "4a", 0, 0, 0.25]]}}, "values": {"volume_Å3_per_atom": 8.96, "density_g_per_cm3": 7.57, "formation_energy_eV_per_atom": -0.211, "band_gap_eV": 0.0, "magnetic_order": "ferromagnetic", "net_spin_moment_μB_per_formula_unit": 4.31, "largest_atomic_spin_moment_μB": 2.22}, "measured": ["Measured at an unlisted temperature: a = 5.109 Å and c = 4.249 Å (Anisotropy in single-crystal refractory compounds, Proceedings of an international symposium 1, 3, 1968; COD 1511153). The relaxed volume is 3.1% smaller. In the measured cell, the relaxed fractional coordinates put every atom within 0.02 Å of its measured place."], "notes_on_the_results": {"notes": ["Relaxed Fe₂B: space group I4/mcm, 6 atoms in the primitive cell, 8.96 Å³ per atom, 7.57 g/cm³", "Neighbours: Fe has 4 B at 2.15 Å and 11 Fe at 2.38 to 2.71 Å. B has 2 B at 2.13 Å and 8 Fe at 2.15 Å.", "Formation energy: −0.211 eV per atom, from ferromagnetic bcc Fe (space group Im-3m) and α-rhombohedral B (space group R-3m).", "Magnetism: ferromagnetic, with a net moment of 4.31 μB per formula unit (μ₀M = 1.871 T). The moments within atomic spheres, whose radii are about 0.4 of each atom's shortest bond and so grow with it, are Fe 2.22, B −0.17 μB.", "This is the lowest state found from 15 collinear starts. On the structure relaxed from parallel spins, rougher runs with fewer k-points give the states these energies in meV per Fe, by the share of Fe–Fe pairs that are opposed: parallel, 0; none at 2.38 Å, none at 2.43 Å, all at 2.64 Å and all at 2.71 Å (1.5 μB on Fe), +76; none at 2.38 Å, half at 2.43 Å, half at 2.64 Å and all at 2.71 Å (1.0 to 2.0 μB on Fe), +107; all at 2.38 Å, all at 2.43 Å, half at 2.64 Å and half at 2.71 Å (0.7 μB on Fe), +117. With each relaxed and with the full k-points, the best other state lies 68 meV per Fe higher. The list leaves out further states, from +127 up.", "Band gap (MS2): none, so it is a metal. The density of states at the Fermi level, averaged over about 0.1 eV, is 0.53 per eV per atom. Its spin polarisation is 19%, in favour of the minority spin."]}, "run_times": {"this_calculation": ["VASP, MS2 single point, 16 runs: from 2.3 min (6 atoms, 8×8×8 k-mesh, light settings) to 4.3 h (12 atoms, 180 k-points, spin-polarised, light settings) on 4 vCPUs, summing to 17 h.", "VASP, MS2 single point, 2 runs (spin-polarised): 4.8 min (6 atoms, 864 k-points) and 13 min (24 atoms, 128 k-points, light settings) on 16 vCPUs (AMD EPYC).", "The learned potential PET-OMat, finite-difference Hessian to precondition DFT's relaxation, 4 runs: from 9 s to 15 s (both of those: 6 atoms) on 4 vCPUs (AMD EPYC), summing to 47 s.", "VASP, MS2 relaxation, 4 runs (spin-polarised): from 9.4 min (6 atoms, 7×7×7 k-mesh, 4 steps) to 37 min (12 atoms, 180 k-points, 7 steps) on 16 vCPUs, summing to 68 min.", "VASP, MS2 single point with band energies (6 atoms, 864 k-points, bands at 216 k-points, spin-polarised): 8.8 min on 16 vCPUs (AMD EPYC).", "Together these used 94 vCPU-hours."]}}